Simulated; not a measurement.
{"formula": "SrLa2Pt2", "space_group": "P4/mbm", "property": "relaxed structure and formation energy", "method": {"name": "r²SCAN", "program": "our DFT code", "known_error": "On alloys and other crystals with few anions or none in our tests, it missed measured formation enthalpies by 0.05 eV per atom and volumes by 1.5% on average. Its competing phases and elements may have used any of our builds. Put on one zero, their energies agreed within 0.13 meV per atom in nine of ten, but about one magnetic run in fifty ended in another state."}, "notes": ["A learned potential took the relaxation's first steps, and DFT finished it. No distortion of lower symmetry was looked for, except any that an order of spins or orbitals brings, so the crystal may be unstable against one.", "The values with spin–orbit coupling rest on a further run, with no atom moved. All the others leave it out. In our tests on six compounds, our DFT code and VASP differed by 0.01 eV per atom on average in the coupling's effect on the formation energy.", "The hull is built from a list of measured and predicted phases of these elements, in the same method. Most of those were relaxed by a learned potential and then loosely by DFT, which in a few left the potential's cell as it was.", "In our tests the cohesive energies of 22 transition metals missed by 0.4 eV per atom on average, and a compound carries its elements' errors in proportion.", "The states at the Fermi level are averaged over about 0.1 eV.", "The formation energy is relative to fcc Sr (ferromagnetic in r²SCAN, unlike the real metal; the moments lower that metal by about 8 meV per Sr atom), double hcp La and fcc Pt.", "Our list of phases has no other structure of this formula, so none was compared."], "values": {"formation_energy_eV_per_atom": -0.94, "energy_above_hull_meV_per_atom": 83, "cohesive_energy_eV_per_atom": 5.14, "band_gap_eV": 0.0, "states_at_fermi_level_per_eV_per_atom": 0.8, "unenhanced_sommerfeld_coefficient_mJ_per_K2_per_mol_of_atoms": 1.88, "density_g_per_cm3": 9.06, "volume_Å3_per_atom": 27.7, "magnetic_order": "none", "formation_energy_with_spin_orbit_eV_per_atom": -0.909, "band_gap_with_spin_orbit_eV": 0.0, "states_at_fermi_level_with_spin_orbit_per_eV_per_atom": 0.82, "dimensions_of_bonding": 3, "is_polar": false, "nearest_neighbours_Å": {"La–Pt": 3.16, "Sr–Pt": 3.18}, "neighbours": {"Sr": "4 Pt at 3.18 Å, 8 La at 3.72 Å and 2 Sr at 4.12 Å", "La": "6 Pt (4 at 3.16 and 2 at 3.17 Å), 1 La at 3.59 Å and 4 Sr at 3.72 Å", "Pt": "6 La (4 at 3.16 and 2 at 3.17 Å), 2 Sr at 3.18 Å and 1 Pt at 3.18 Å"}, "lowest_mixture_of_other_formulas": [{"formula": "LaPt", "space_group": "Cmcm", "share_of_atoms": 0.533, "formation_energy_eV_per_atom": -1.273, "structure_is_from": "the Materials Project"}, {"formula": "La4Pt3", "space_group": "R-3c", "share_of_atoms": 0.233, "formation_energy_eV_per_atom": -1.126, "structure_is_from": "Alexandria"}, {"formula": "Sr6Pt", "space_group": "Pnma", "share_of_atoms": 0.233, "formation_energy_eV_per_atom": -0.349, "structure_is_from": "Alexandria"}], "energy_above_that_mixture_meV_per_atom": 83}, "structure": {"cell": {"a": 8.198, "c": 4.122}, "sites": [["Sr", "2a", 0, 0, 0], ["La", "4h", 0.155, 0.655, 0.5], ["Pt", "4g", 0.3627, 0.8627, 0]], "relaxed_in": "r²SCAN", "before_relaxation": {"source": "a calculated one from the Alexandria database", "space_group": "P4/mbm", "cell": {"a": 8.253, "c": 4.092}, "sites": [["Sr", "2a", 0, 0, 0], ["La", "4h", 0.1549, 0.6549, 0.5], ["Pt", "4g", 0.363, 0.863, 0]]}}, "notes_on_the_results": {"notes": ["No lower state came from starting with parallel or opposed spins."]}, "run_times": {"relaxation_and_ground_state": ["The learned potential PET-MAD, first guess at the structure, which DFT may not use (10 atoms): 9 s on 4 vCPUs (Intel Xeon).", "Our DFT code, r²SCAN single point, 15 runs: from 11 s (10 atoms, 108 k-points, light settings) to 2.5 min (10 atoms, 108 k-points, spin-polarised, light settings) on 4 vCPUs, summing to 13 min.", "Our DFT code, r²SCAN single point (20 atoms, 54 k-points, spin-polarised, light settings): 19 s on 16 vCPUs (AMD EPYC).", "Our DFT code, r²SCAN relaxation (10 atoms, 160 k-points, 5 steps): 12 s on 16 vCPUs (AMD EPYC).", "Our DFT code, r²SCAN single point with band energies (10 atoms, 160 k-points, bands at 103 k-points): 16 s on 16 vCPUs (AMD EPYC).", "Our DFT code, r²SCAN single point with density of states (10 atoms, 64 k-points, 512-point k-mesh for the density of states): 79 s on 4 vCPUs (Intel Xeon).", "Our DFT code, r²SCAN+SOC single point with density of states (10 atoms, 64 k-points, 512-point k-mesh for the density of states): 34 s on 16 vCPUs (AMD EPYC).", "Together these used 78 vCPU-minutes."]}}